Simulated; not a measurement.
{"formula": "La3AsPO", "space_group": "P2_1/m", "property": "Bader charges", "method": {"name": "r²SCAN+rVV10, with Bader's analysis of the density", "program": "our DFT code", "known_error": "In our tests on over 100 crystals, our DFT code's and VASP's mean charges of an element differed by 0.01 e in the median, and by about 0.3 e at most, in perchlorates, where our DFT code's match a calculation with all the electrons."}, "notes": ["Sites are numbered by element in the order of the structure's list, and are given only where an element's atoms differ by 0.05 e or more.", "A Bader charge is not an oxidation state: in a salt it's usually smaller, and in an alloy it also counts how the atoms share the space.", "Our own script averages the atoms' charges, and gives any maximum of the density on a bond between two like atoms of a non-metal or metalloid to those atoms.", "Electrons between the atoms, as in an electride, count as an atom's unless the density has a maximum there."], "caution": "The crystal's structure or ground state is in some doubt; see the notes after the results.", "values": {"mean_charges_e": {"La": 1.67, "As": -1.83, "P": -1.81, "O": -1.36}, "charges_of_unlike_sites_e": {"La1": 1.51, "La2": 1.82, "La3": 1.67}, "mean_basin_volumes_Å3": {"La": 25.4, "As": 39.1, "P": 33.7, "O": 13.8}}, "structure": {"cell": {"a": 8.72, "b": 4.177, "c": 9.095, "beta": 100.53}, "sites": [["La", "2e", 0.0856, 0.25, 0.3307], ["La", "2e", 0.3207, 0.25, 0.9869], ["La", "2e", 0.6058, 0.25, 0.3538], ["As", "2e", 0.666, 0.25, 0.7151], ["P", "2e", 0.1546, 0.25, 0.6583], ["O", "2e", 0.5886, 0.25, 0.0894]], "relaxed_in": "r²SCAN+rVV10", "starting_structure": "a calculated one from the Alexandria database"}, "ground_state": {"method": "r²SCAN+rVV10", "program": "our DFT code", "energy_above_hull_meV_per_atom": 33, "magnetic_order": "ferromagnetic", "kind_of_order_is_decided_in_this_method": false}, "notes_on_the_results": {"notes": ["The remaining notes are on the crystal's structure and ground state.", "The magnetic order is undecided, since no order with opposed spins was tried. DFT often gives a metal weak moments that the real one lacks, so this one's may not be real."]}, "run_times": {"this_property": ["Our DFT code, r²SCAN+rVV10 single point with Bader charges (12 atoms, 300 k-points, spin-polarised): 97 s on 16 vCPUs (AMD EPYC)."]}}